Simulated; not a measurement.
{"formula": "Ag2BeGeSe4", "space_group": "I-4", "property": "second-order optical susceptibility", "method": {"name": "r²SCAN perturbation theory to third order, for the electrons at low frequency with the ions held", "program": "The DFT code, with our own scripts for the figures over directions", "known_error": "In our tests on CdTe, ZnGeP₂, GaAs and ZnO, whose gaps in r²SCAN are under 1.5 eV, the largest entries were 1.2, 1.2, 1.35 and 3.2 times those measured with infrared light (ZnO's by Zu et al., arXiv:2304.14532), and a smaller entry was far rougher."}, "notes": ["The response has local fields but no excitons, and keeps r²SCAN's own gap, which is about 1.1 eV on its k-mesh, though a mesh can miss the band edges.", "d is half of χ⁽²⁾, in Voigt's notation with x, y and z along a, b and c. Symmetry, and Kleinman's at low frequency, gives the entries that aren't listed, and all change sign in the inverted crystal.", "A powder's d is Kurtz and Perry's root mean square over orientations, which ignores phase matching. The largest d is a size, without its sign.", "The remaining notes are on the crystal's structure and ground state.", "r²SCAN puts Cu's and Ag's filled d levels too high, so such a compound's gap is typically 0.6 to 1.1 eV too narrow, and can close."], "values": {"powder_d_pm_per_V": 68.7, "largest_d_with_pump_and_harmonic_polarised_alike_pm_per_V": 93.9, "light_polarised_for_that_d": "at θ = 55° from z and φ = 27° from x", "d_pm_per_V": {"d14": 66.1, "d31": 47.4}, "refractive_indices_for_light_polarised": {"across c": 2.846, "along c": 2.812}, "miller_ratio_pm_per_V": 0.197}, "structure": {"cell": {"a": 5.937, "c": 10.444}, "sites": [["Ag", "2a", 0, 0, 0], ["Ag", "2c", 0, 0.5, 0.25], ["Be", "2b", 0, 0, 0.5], ["Ge", "2d", 0, 0.5, 0.75], ["Se", "8g", 0.2022, 0.2414, 0.6183]], "relaxed_in": "r²SCAN", "starting_structure": "a calculated one from the Alexandria database"}, "ground_state": {"method": "r²SCAN", "program": "dft", "energy_above_hull_meV_per_atom": 8, "magnetic_order": "none"}, "notes_on_the_results": {"notes": ["Miller's ratio is the powder's d over the cube of the mean linear susceptibility. The run bounds its own numerical error at 0.02 pm/V in an entry of d."]}, "run_times": {"this_property": ["r²SCAN DFPT Raman tensors and χ⁽²⁾ with their ground state (8 atoms, 4×4×4 k-mesh, 9×9×9 k-mesh for the density and further k-points of its own for the field's response): 6.1 min on 16 vCPUs (AMD EPYC)."]}}